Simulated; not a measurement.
{"formula": "Ag3PbCl8", "space_group": "Cm", "property": "Bader charges", "method": {"name": "r²SCAN+rVV10, with Bader's analysis of the density", "program": "our DFT code", "known_error": "In our tests on over 100 crystals, our DFT code's and VASP's mean charges of an element differed by 0.01 e in the median, and by about 0.3 e at most, in perchlorates, where our DFT code's match a calculation with all the electrons."}, "notes": ["Sites are numbered by element in the order of the structure's list, and are given only where an element's atoms differ by 0.05 e or more.", "A Bader charge is not an oxidation state: in a salt it's usually smaller, and in an alloy it also counts how the atoms share the space.", "Our own script averages the atoms' charges, and gives any maximum of the density on a bond between two like atoms of a non-metal or metalloid to those atoms.", "Electrons between the atoms, as in an electride, count as an atom's unless the density has a maximum there.", "The values leave out spin–orbit coupling.", "The remaining notes are on the crystal's structure and ground state.", "Without a U, r²SCAN+rVV10 can turn an insulating oxide or halide with moments into a metal.", "r²SCAN+rVV10 can give a metal moments that are too large, or that the real one lacks, and can choose the wrong order."], "caution": "The crystal's structure or ground state is in some doubt; see the notes after the results.", "values": {"mean_charges_e": {"Ag": 0.83, "Pb": 1.34, "Cl": -0.48}, "charges_of_unlike_sites_e": {"Ag1": 0.87, "Ag2": 0.81, "Cl1": -0.44, "Cl2": -0.48, "Cl3": -0.51, "Cl4": -0.48, "Cl5": -0.48, "Cl6": -0.48}, "mean_basin_volumes_Å3": {"Ag": 17.9, "Pb": 23.2, "Cl": 27.9}}, "structure": {"cell": {"a": 12.316, "b": 7.65, "c": 6.797, "beta": 109.3}, "sites": [["Ag", "2a", 0, 0, 0], ["Ag", "4b", 0.2468, 0.2441, 0.5627], ["Pb", "2a", 0.5366, 0, 0.0058], ["Cl", "2a", 0.2708, 0, 0.3352], ["Cl", "2a", 0.2732, 0, 0.8262], ["Cl", "2a", 0.7308, 0, 0.7918], ["Cl", "2a", 0.7577, 0, 0.3304], ["Cl", "4b", 0.4956, 0.281, 0.2507], ["Cl", "4b", 0.4988, 0.2933, 0.7343]], "relaxed_in": "r²SCAN+rVV10", "starting_structure": "a calculated one from the Alexandria database"}, "ground_state": {"method": "r²SCAN+rVV10", "program": "our DFT code", "energy_above_hull_meV_per_atom": 60, "magnetic_order": "ferromagnetic", "kind_of_order_is_decided_in_this_method": false}, "notes_on_the_results": {"notes": ["The remaining notes are on the crystal's structure and ground state.", "The crystal's relaxation began in space group C2/m with 12 atoms in the primitive cell, and didn't keep that symmetry.", "The magnetic order is undecided, since the lowest states are too close to rank with confidence."]}, "run_times": {"this_property": ["Our DFT code, r²SCAN+rVV10 single point with Bader charges (24 atoms, 168 k-points, spin-polarised): 5.0 min on 16 vCPUs (Intel Xeon)."]}}